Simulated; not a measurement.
{"formula": "NH4NaS", "space_group": "R-3m", "property": "refractive index and optical absorption", "method": {"name": "r²SCAN+rVV10 by independent particles, moved to HSE06's gap, without excitons, local fields, phonons or spin–orbit coupling", "program": "dft", "known_error": "In our tests on 54 crystals with direct gaps over 1.2 eV, it missed the refractive index measured below the gap by 3% on average, while Abbe numbers were about a quarter too high, and absorption near the edge was often only half the measured."}, "notes": ["Local fields would lower the index and the absorption most for light polarised perpendicular to its layers. In our tests on four layered semiconductors, that index less the one within the layers was 0.2 to 0.6 too high, so a large birefringence may be half the real one, and a small one many times too small or of the wrong sign.", "The remaining notes are on the crystal's structure and ground state.", "The gap in r²SCAN+rVV10 is typically 20 to 30% too narrow, by our tests."], "values": {"refractive_index_at_long_wavelengths": 1.77, "electronic_permittivity": 3.15, "refractive_index_at_589_nm": 1.82, "refractive_index_at_589_nm_by_polarisation": {"across c": 1.82, "along c": 1.83}, "birefringence_at_long_wavelengths": 0.017, "birefringence_at_589_nm": 0.017, "abbe_number": 23, "onset_of_direct_absorption_at_1_per_μm_eV": 4.36, "onset_above_band_gap_eV": 0.25, "onset_of_direct_absorption_at_10_per_μm_eV": 4.87, "direct_absorption_at_589_nm_per_μm": 0, "efficiency_of_an_ideal_solar_cell_0.5_μm_thick_by_direct_absorption_percent": 0.0}, "structure": {"cell": {"a": 4.876, "c": 25.056}, "sites": [["Na", "6c", 0, 0, 0.127], ["N", "6c", 0, 0, 0.3709], ["H", "6c", 0, 0, 0.3293], ["H", "18h", 0.1157, 0.8843, 0.3867], ["S", "6c", 0, 0, 0.2375]], "relaxed_in": "r²SCAN+rVV10", "starting_structure": "a calculated one from the Alexandria database"}, "ground_state": {"method": "r²SCAN+rVV10", "program": "dft", "energy_above_hull_meV_per_atom": 17, "magnetic_order": "none"}, "notes_on_the_results": {"notes": ["Every transition is moved up by 0.74 eV, which makes the least direct gap 4.32 eV, as in HSE06. The band gap in HSE06 is 4.12 eV, and without phonons nothing is absorbed between the two.", "The transition across r²SCAN+rVV10's least direct gap, at Γ, is forbidden or nearly so: its Kane energy 2|p|²/m is under 0.01 eV. The first transition at that point whose mean Kane energy is 1 eV or more lies 0.06 eV higher.", "The polarisations' onsets lie close together: their spread, from where one reaches 1 per μm to where all do, is 0.06 eV.", "Up to 11 eV, the mean ε₂, smoothed by 0.1 eV, has peaks of 2.9 at 5.5 eV, 4.6 at 6.4 eV, 5.7 at 7.9 eV and 3.0 at 10.5 eV.", "The onsets share the error of HSE06's gap. In our tests on crystals other than halides to which it gave 4 to 6 eV, HSE06 missed 14 measured band gaps by 0.4 eV on average, nearly always too narrow, and 28 edges of absorption by as much, either way."]}, "run_times": {"this_property": ["HSE06 single point (14 atoms, 32 k-points): 5 s on 16 vCPUs (Intel Xeon).", "r²SCAN+rVV10 single point with independent-particle optics (14 atoms, 108 k-points, 64 bands, k·p interpolation between the k-points): 50 s on 4 vCPUs (Intel Xeon).", "r²SCAN+rVV10 single point with independent-particle optics (14 atoms, 108 k-points, 1 k-point for the optics, 24 empty bands): 15 s on 4 vCPUs (Intel Xeon).", "Together these used 5.7 vCPU-minutes."]}}